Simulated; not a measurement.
{"formula": "Sr3RhGa3", "space_group": "C2/m", "property": "electric field gradients and quadrupole couplings", "method": {"name": "r²SCAN", "program": "dft", "known_error": "In our tests on 74 crystals, 83 quadrupole couplings of various elements lay typically 10% from the measured ones, and within 25% four times in five, though small ones can be far off."}, "notes": ["The gradients are for atoms at rest. Vzz is the tensor's principal value of largest size. A coupling is the size of eQVzz/h, for the isotope's tabulated quadrupole moment Q (Stone, IAEA, INDC(NDS)-0833, 2021). A site's number counts its element's sites in the structure's order."], "caution": "Some of these results are doubtful; see the notes after them.", "structure": {"cell": {"a": 11.548, "b": 4.621, "c": 15.285, "beta": 112.06}, "sites": [["Sr", "4i", 0.0238, 0, 0.3877], ["Sr", "4i", 0.1029, 0, 0.9228], ["Sr", "4i", 0.2547, 0, 0.2319], ["Rh", "4i", 0.2628, 0, 0.5895], ["Ga", "4i", 0.3318, 0, 0.4531], ["Ga", "4i", 0.4002, 0, 0.9206], ["Ga", "4i", 0.4296, 0, 0.7539]], "relaxed_in": "r²SCAN", "starting_structure": "a calculated one from the Alexandria database"}, "values": {"sites": {"Sr1": {"Vzz_1e21_V_per_m2": 3.29, "asymmetry": 0.72, "isotope": "87Sr", "quadrupole_coupling_size_MHz": 24.2, "highest_NQR_line_MHz": 3.86}, "Sr2": {"Vzz_1e21_V_per_m2": 0.61, "asymmetry": 0.76, "isotope": "87Sr", "quadrupole_coupling_size_MHz": 4.5, "highest_NQR_line_MHz": 0.713}, "Sr3": {"Vzz_1e21_V_per_m2": 3.65, "asymmetry": 0.46, "isotope": "87Sr", "quadrupole_coupling_size_MHz": 26.9, "highest_NQR_line_MHz": 4.41}, "Rh": {"Vzz_1e21_V_per_m2": -2.53, "asymmetry": 0.89}, "Ga1": {"Vzz_1e21_V_per_m2": 6.49, "asymmetry": 0.73, "Vzz_axis": "at 82° to its shortest bond (to Rh)", "isotope": "69Ga", "quadrupole_coupling_size_MHz": 26.8, "highest_NQR_line_MHz": 14.6}, "Ga2": {"Vzz_1e21_V_per_m2": 1.58, "asymmetry": 0.48, "Vzz_axis": "along a", "isotope": "69Ga", "quadrupole_coupling_size_MHz": 6.52, "highest_NQR_line_MHz": 3.38}, "Ga3": {"Vzz_1e21_V_per_m2": -5.65, "asymmetry": 0.38, "Vzz_axis": "at 14° to its shortest bond (to Rh)", "isotope": "69Ga", "quadrupole_coupling_size_MHz": 23.4, "highest_NQR_line_MHz": 12.0}}}, "ground_state": {"method": "r²SCAN", "program": "dft", "energy_above_hull_meV_per_atom": 60, "magnetic_order": "none"}, "notes_on_the_results": {"notes": ["By Löwdin's projections, Ga1's p orbital along the axis of Vzz holds 0.66 electrons, and the two across it 0.73 each on average; Ga2's p orbital along the axis of Vzz holds 0.81 electrons, and the two across it 0.79 each on average; Ga3's p orbital along the axis of Vzz holds 0.76 electrons, and the two across it 0.77 each on average. These counts move charge from anions to cations, so they compare only between sites with like neighbours, and to about 0.03 electron. In our tests an imbalance of under 0.2 electron followed the gradient poorly.", "At Sr1, Sr2, Sr3 and Rh, a coarser mesh of k-points may change the gradient by up to a quarter, or by 0.04 × 10²¹ V/m² where it is small.", "Where the asymmetry is near 1, Vzz's sign and axis say little."]}, "run_times": {"this_property": ["r²SCAN single point with electric field gradients, 2 runs (14 atoms): 13 s (288 k-points) and 33 s (576 k-points) on 16 vCPUs (AMD EPYC).", "r²SCAN single point (14 atoms, 288 k-points): 29 s on 16 vCPUs (AMD EPYC).", "Together these used 20 vCPU-minutes."]}}